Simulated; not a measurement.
{"formula": "VPd2Pt", "space_group": "P2_1/m", "property": "plasma frequency and Fermi velocity", "method": {"name": "r²SCAN", "program": "The DFT code and BoltzTraP2 26.3.1", "known_error": "In our tests on 28 metals, its plasma frequencies missed the measured ones by 13% in the median and were mostly too high, most of all in the magnets Fe and FeSn, at 1.7 and 2.6 times the measured."}, "notes": ["BoltzTraP2 interpolated the bands from 3553 irreducible k-points. The sums over the Fermi surface are at 300 K, without spin–orbit coupling. The plasma frequency is Drude's, unscreened. All electrons are taken to have one mean free path λ, which isn't calculated. Correlations that make electrons heavier are left out.", "These are the figures of the magnetic order that is given, and can change much with that order.", "The remaining notes are on the crystal's structure and ground state.", "r²SCAN can give a metal moments that are too large, or that the real one lacks, and can choose the wrong order."], "structure": {"cell": {"a": 5.275, "b": 4.25, "c": 5.423, "beta": 103.9}, "sites": [["V", "2e", 0.1285, 0.25, 0.2781], ["Pd", "2e", 0.6353, 0.25, 0.4164], ["Pd", "2e", 0.6553, 0.25, 0.9123], ["Pt", "2e", 0.1292, 0.25, 0.7774]], "relaxed_in": "r²SCAN", "starting_structure": "a calculated one from the Alexandria database"}, "values": {"plasma_frequency_eV": 3.14, "rms_fermi_velocity_1e5_m_per_s": 2.81, "resistivity_times_mean_free_path_1e-16_ohm_m2": 15.7, "lowest_plasma_frequency_eV": 2.24, "highest_plasma_frequency_eV": 4.04, "resistivity_times_mean_free_path_along_best_axis_1e-16_ohm_m2": 10.7, "resistivity_times_mean_free_path_along_worst_axis_1e-16_ohm_m2": 25.5}, "ground_state": {"method": "r²SCAN", "program": "dft", "energy_above_hull_meV_per_atom": 50, "magnetic_order": "antiferromagnetic"}, "notes_on_the_results": {"notes": ["The plasma frequency is 4.04 eV at 12° from c, 2.87 at 12° from the normal to the bc plane and 2.24 along b, with a root mean square of 3.14. On their own k-mesh, these sums have 0.71 states per eV and atom at the Fermi level.", "The resistivity times λ is 10.7 × 10⁻¹⁶ Ω m² at 19° from c, 17.2 at 19° from the normal to the bc plane and 25.5 along b, with a harmonic mean of 15.7."]}, "run_times": {"this_property": ["r²SCAN single point with band energies, 14 runs (8 atoms, 720 k-points, spin-polarised): from 56 s (bands at 424 k-points) to 1.9 min (bands at 593 k-points) on 16 vCPUs (Intel Xeon), summing to 20 min.", "BoltzTraP2, band interpolation and Boltzmann transport, 3 runs (8 atoms, 14 bands): from 5 s (185 irreducible k-points) to 11 s (1,272 irreducible k-points) on 4 vCPUs (Intel Xeon), summing to 22 s.", "BoltzTraP2, band interpolation and Boltzmann transport (8 atoms, 14 bands, 3,553 irreducible k-points): 35 s on 32 vCPUs (AMD EPYC).", "Together these used 5.7 vCPU-hours."]}}